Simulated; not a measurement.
{"formula": "Ti3Fe5", "space_group": "P4/mmm", "property": "optical response and colour of a metal", "method": {"name": "r²SCAN", "program": "dft", "known_error": "In our tests on 21 metals, its reflectance near 633 nm missed the measured one by 4 percentage points in the median, but by 19 to 28 in copper, TiN and AuAl₂, and in an earlier test by 38 in VN."}, "notes": ["The spectrum is that of independent particles, without local fields or spin–orbit coupling. The free electrons' damping isn't calculated, but taken as 0.1 eV. The transitions between bands are smeared by 0.1 eV, and their lifetimes, which would smooth peaks and dips, are left out.", "A reflectance is a flat surface's at normal incidence, and the colour is that of its mirror reflection in daylight. They and ε are means over polarisations. The film is free-standing and has that mean ε, and the sunlight is AM1.5G. The sphere is far smaller than the wavelength, and a value for a range is a mean over photon energy. The dip is the lowest clear local minimum from 390 to 750 nm, and its place is only rough.", "These are the figures of the magnetic order that is given, and can change much with that order. The plasma energy and colour can be far off if the moments are false.", "The lowest plasmon is taken as the first energy at which ε₁ rises through zero with an ε₂ under 2, or under 5 if that zero is sharp. The strongest peak of energy loss can lie far higher. Over 8 eV ε₁ often grazes zero, so the plasmon can be many eV wide, and another zero could have counted. Its energy hasn't been tested against measurement.", "The remaining notes are on the crystal's structure and ground state.", "r²SCAN puts the magnetic metals Cr, Fe and Co too low in energy beside many of their compounds, so one that has been made can seem unstable, most of all where that element is among its competing phases.", "r²SCAN can give a metal moments that are too large, or that the real one lacks, and can choose the wrong order."], "values": {"unscreened_plasma_energy_of_free_electrons_eV": 4.35, "least_unscreened_plasma_energy_over_polarisations_eV": 4.13, "polarisation_of_plasmon_and_onset": "none, as they are those of the mean ε", "lowest_plasmon_eV": 9.63, "interband_onset_eV": null, "reflectance_percent": {"450 nm": 49, "550 nm": 48, "633 nm": 50, "650 nm": 50}, "permittivity_at_633_nm": {"ε1": 3.4, "ε2": 19}, "dip_in_reflectance": {"wavelength_nm": 530, "reflectance_percent": 47}, "interband_ε2": {"0.5 eV": 54, "0.75 eV": 47, "1 eV": 29, "1.25 eV": 26, "1.5 eV": 23, "2 eV": 18, "3 eV": 19, "5 eV": 8.0}, "colour_CIELAB": {"L*": 75, "a*": 2, "b*": 0, "C*": 2}, "sunlight_absorbed_by_an_opaque_piece_percent": 44, "daylight_through_a_10_nm_film_percent": 25, "width_of_hyperbolic_range_eV": 0.0, "absorption_of_a_small_sphere_in_water_um2_per_um3": {"400 to 700 nm": 11, "700 to 1350 nm": 5.7}, "mean_interband_ε2_from_800_to_2500_nm": 35}, "structure": {"cell": {"a": 2.991, "c": 11.766}, "sites": [["Ti", "1a", 0, 0, 0], ["Ti", "2h", 0.5, 0.5, 0.3751], ["Fe", "1b", 0, 0, 0.5], ["Fe", "2g", 0, 0, 0.2421], ["Fe", "2h", 0.5, 0.5, 0.1301]], "relaxed_in": "r²SCAN", "starting_structure": "a calculated one from the Alexandria database"}, "ground_state": {"method": "r²SCAN", "program": "dft", "energy_above_hull_meV_per_atom": 76, "magnetic_order": "ferrimagnetic"}, "notes_on_the_results": {"notes": ["The free electrons' plasma energy is 4.35 eV (4.5 across c and 4.1 along c). The mean ε₁ first rises through zero at 1.44 eV, but with an ε₂ of 24 that is too damped to count as a plasmon. The lowest zero that is sharp, or has little loss, is the plasmon at 9.63 eV.", "Up to 8 eV, the mean ε₂ of the transitions between bands has local peaks of 24 at 3.6 eV and 4.8 at 7.6 eV. It is already over 1 at 0.3 eV, the lowest energy that is looked at, so no onset is given. A clear window, in which it stays under 1 just above the plasmon, is looked for only where the plasmon lies under 5 eV.", "At 633 nm, depending on the polarisation, it reflects 51% across c and 48% along c, a contrast of 3 points.", "The absorption of a small sphere of it in water has no strong, clear peak between 0.5 and 5 eV, but rises to 51 μm² per μm³ by 5 eV. The sphere's plasmon needs ε₁ near −3.5 and a small ε₂.", "From 3.56 eV to 3.69 eV, ε₁ is negative for one polarisation and positive for another, and that is the widest of several such stretches. But to count as hyperbolic it has to be larger in size than ε₂ in both, and no such range is 0.05 eV wide. Within that stretch it comes nearest at 3.63 eV, where ε is −1.2 + 24i across c and 1.1 + 23i along c."]}, "run_times": {"this_property": ["r²SCAN single point with independent-particle optics (8 atoms, 1,152 k-points, 138 bands, k·p interpolation between the k-points, spin-polarised): 2.4 min on 16 vCPUs (Intel Xeon)."]}}